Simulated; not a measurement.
{"formula": "Mg3Fe3(PO4)4", "space_group": "P1", "property": "electric field gradients and quadrupole couplings", "method": {"name": "r²SCAN+U (U = 2.5 eV on Fe)", "program": "dft", "known_error": "In our tests on 74 crystals, none a known magnet or with a U, 83 quadrupole couplings lay typically 10% from the measured ones, but small ones can be far off, and in four salts with nearly degenerate d orbitals Fe's Mössbauer splittings were mostly 1.6 to 3 times too large."}, "notes": ["The gradients are for atoms at rest. Vzz is the tensor's principal value of largest size. A coupling is the size of eQVzz/h, for the isotope's tabulated quadrupole moment Q (Stone, IAEA, INDC(NDS)-0833, 2021). A site's number counts its element's sites in the structure's order.", "The gradients are those of the magnetic state, whose order, uneven filling of the orbitals or slight distortion can give a site a gradient or an asymmetry that the structure's symmetry forbids. Where it makes a site's atoms differ, the largest is given. An NQR line leaves out the hyperfine field of that order, which would split it.", "The remaining notes are on the crystal's structure and ground state.", "In our tests on oxides, the gap in r²SCAN with a U missed measured ones by 0.5 eV on average, and was about as often too wide as too narrow.", "r²SCAN+U can choose the wrong magnetic order, or give one to a crystal that really has none."], "caution": "Some of these results are doubtful; see the notes after them.", "values": {"sites": {"Mg1": {"Vzz_1e21_V_per_m2": -1.36, "asymmetry": 0.19, "Vzz_axis": "towards a neighbouring O", "isotope": "25Mg", "quadrupole_coupling_size_MHz": 6.56, "highest_NQR_line_MHz": 1.95}, "Mg2": {"Vzz_1e21_V_per_m2": 1.39, "asymmetry": 0.28, "Vzz_axis": "at 80° to its shortest bond (to O)", "isotope": "25Mg", "quadrupole_coupling_size_MHz": 6.68, "highest_NQR_line_MHz": 1.97}, "Mg3": {"Vzz_1e21_V_per_m2": -1.38, "asymmetry": 0.21, "Vzz_axis": "towards a neighbouring O", "isotope": "25Mg", "quadrupole_coupling_size_MHz": 6.62, "highest_NQR_line_MHz": 1.97}, "Fe1": {"Vzz_1e21_V_per_m2": 20.0, "asymmetry": 0.26}, "Fe2": {"Vzz_1e21_V_per_m2": 19.5, "asymmetry": 0.23}, "Fe3": {"Vzz_1e21_V_per_m2": 19.0, "asymmetry": 0.24}, "P1": {"Vzz_1e21_V_per_m2": 0.68, "asymmetry": 0.93}, "P2": {"Vzz_1e21_V_per_m2": 0.59, "asymmetry": 0.73}, "P3": {"Vzz_1e21_V_per_m2": -1.05, "asymmetry": 0.54}, "P4": {"Vzz_1e21_V_per_m2": -0.63, "asymmetry": 0.98}, "O1": {"Vzz_1e21_V_per_m2": 8.43, "asymmetry": 0.49, "isotope": "17O", "quadrupole_coupling_size_MHz": 5.22, "highest_NQR_line_MHz": 1.5}, "O2": {"Vzz_1e21_V_per_m2": 8.57, "asymmetry": 0.47, "isotope": "17O", "quadrupole_coupling_size_MHz": 5.31, "highest_NQR_line_MHz": 1.53}, "O3": {"Vzz_1e21_V_per_m2": 8.35, "asymmetry": 0.31, "isotope": "17O", "quadrupole_coupling_size_MHz": 5.17, "highest_NQR_line_MHz": 1.52}, "O4": {"Vzz_1e21_V_per_m2": 9.11, "asymmetry": 0.56, "isotope": "17O", "quadrupole_coupling_size_MHz": 5.64, "highest_NQR_line_MHz": 1.6}, "O5": {"Vzz_1e21_V_per_m2": 9.11, "asymmetry": 0.55, "isotope": "17O", "quadrupole_coupling_size_MHz": 5.64, "highest_NQR_line_MHz": 1.61}, "O6": {"Vzz_1e21_V_per_m2": 8.83, "asymmetry": 0.15, "isotope": "17O", "quadrupole_coupling_size_MHz": 5.46, "highest_NQR_line_MHz": 1.63}, "O7": {"Vzz_1e21_V_per_m2": 8.81, "asymmetry": 0.26, "isotope": "17O", "quadrupole_coupling_size_MHz": 5.45, "highest_NQR_line_MHz": 1.61}, "O8": {"Vzz_1e21_V_per_m2": 8.43, "asymmetry": 0.55, "isotope": "17O", "quadrupole_coupling_size_MHz": 5.22, "highest_NQR_line_MHz": 1.49}, "O9": {"Vzz_1e21_V_per_m2": 8.45, "asymmetry": 0.6, "isotope": "17O", "quadrupole_coupling_size_MHz": 5.23, "highest_NQR_line_MHz": 1.48}, "O10": {"Vzz_1e21_V_per_m2": 8.32, "asymmetry": 0.49, "isotope": "17O", "quadrupole_coupling_size_MHz": 5.15, "highest_NQR_line_MHz": 1.48}, "O11": {"Vzz_1e21_V_per_m2": 8.4, "asymmetry": 0.34, "isotope": "17O", "quadrupole_coupling_size_MHz": 5.2, "highest_NQR_line_MHz": 1.53}, "O12": {"Vzz_1e21_V_per_m2": 9.15, "asymmetry": 0.54, "isotope": "17O", "quadrupole_coupling_size_MHz": 5.66, "highest_NQR_line_MHz": 1.61}, "O13": {"Vzz_1e21_V_per_m2": 8.99, "asymmetry": 0.42, "isotope": "17O", "quadrupole_coupling_size_MHz": 5.57, "highest_NQR_line_MHz": 1.62}, "O14": {"Vzz_1e21_V_per_m2": 8.4, "asymmetry": 0.31, "isotope": "17O", "quadrupole_coupling_size_MHz": 5.2, "highest_NQR_line_MHz": 1.53}, "O15": {"Vzz_1e21_V_per_m2": 8.32, "asymmetry": 0.49, "isotope": "17O", "quadrupole_coupling_size_MHz": 5.15, "highest_NQR_line_MHz": 1.48}, "O16": {"Vzz_1e21_V_per_m2": 8.45, "asymmetry": 0.52, "isotope": "17O", "quadrupole_coupling_size_MHz": 5.23, "highest_NQR_line_MHz": 1.5}}}, "structure": {"cell": {"a": 5.141, "b": 7.62, "c": 8.31, "alpha": 90.2, "beta": 90.29, "gamma": 94.63}, "sites": [["Mg", "1a", 0, 0, 0], ["Mg", "1a", 0.0946, 0.1108, 0.6477], ["Mg", "1a", 0.503, 0.4981, 0.5016], ["Fe", "1a", 0.4134, 0.377, 0.1477], ["Fe", "1a", 0.5943, 0.6167, 0.8557], ["Fe", "1a", 0.9155, 0.8812, 0.3553], ["P", "1a", 0.0415, 0.6985, 0.6935], ["P", "1a", 0.4651, 0.7986, 0.1927], ["P", "1a", 0.5381, 0.1983, 0.8059], ["P", "1a", 0.9672, 0.2989, 0.3121], ["O", "1a", 0.0483, 0.2378, 0.1423], ["O", "1a", 0.0621, 0.8596, 0.5821], ["O", "1a", 0.1823, 0.4389, 0.3639], ["O", "1a", 0.2008, 0.8801, 0.1949], ["O", "1a", 0.3067, 0.6189, 0.6949], ["O", "1a", 0.3148, 0.0645, 0.8587], ["O", "1a", 0.4469, 0.2593, 0.6385], ["O", "1a", 0.4419, 0.6381, 0.0792], ["O", "1a", 0.5633, 0.3557, 0.9238], ["O", "1a", 0.5517, 0.7422, 0.363], ["O", "1a", 0.6812, 0.9345, 0.1361], ["O", "1a", 0.7001, 0.3762, 0.3096], ["O", "1a", 0.8011, 0.1165, 0.8016], ["O", "1a", 0.8254, 0.5621, 0.6365], ["O", "1a", 0.958, 0.7555, 0.8642], ["O", "1a", 0.9537, 0.1434, 0.4302]], "relaxed_in": "r²SCAN+U (U = 2.5 eV on Fe)", "starting_structure": "a calculated one from the Materials Project"}, "ground_state": {"method": "r²SCAN+U", "program": "dft", "energy_above_hull_meV_per_atom": 7, "magnetic_order": "ferrimagnetic", "kind_of_order_is_decided_in_this_method": false}, "notes_on_the_results": {"notes": ["Where the asymmetry is near 1, Vzz's sign and axis say little.", "The remaining notes are on the crystal's structure and ground state.", "The magnetic order is undecided, since the lowest states are too close to rank with confidence.", "The electrons with a U may settle in several states, and this is the lowest that a search found in this cell."]}, "run_times": {"this_property": ["r²SCAN+U single point with electric field gradients (26 atoms, 144 k-points, spin-polarised): 2.1 min on 16 vCPUs (AMD EPYC)."]}}